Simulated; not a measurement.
{"formula": "Ir3Ge2", "space_group": "Cmcm", "property": "orbital make-up of the electronic states", "method": {"name": "r²SCAN, with Löwdin's projections of the states", "program": "our DFT code", "known_error": "In our tests on 61 crystals, our DFT code and VASP agreed within 0.05 eV on a centre and 1 point on a share nine times in ten, but another choice of orbitals often changes a share by 10 to 60% of itself, and typically moves a centre by 0.1 eV, or by 0.3 for an early metal's d and 0.7 for a metal's p."}, "notes": ["Our DFT code projects the states on free atoms' orbitals, made orthogonal by Löwdin's method, and our own script averages over energy, so counts and shares are approximate.", "A shell's centre is the mean energy of the middle 80% of its filled states, over all its element's atoms, and its marks are the means around their 10% and 90% points. Its count includes its share of the bonds, so a formally empty shell has one too.", "Energies are from the Fermi level, and states are counted down to −12 eV, or −17 for Ge 4s and Ge 4p. A shell may have gaps between its marks, so its centre is a mean and needn't be a level. Weight in a distant band can pull a mark far out, and the centre too.", "Densities of states are of both spins, and are converged to about 5%, except beside narrow peaks and in dips. Those at the Fermi level are averaged over about 0.1 eV, so beside a steep edge they take in its tail.", "The rest of the states lies in shells that aren't named, such as most elements' outer s, or in no orbital, as between the atoms. Most metals' empty p shells aren't projected on, so their neighbours' counts and shares take in part of that weight.", "These states are calculated without spin–orbit coupling, which would split Ir 5d."], "values": {"filled_shells": {"Ir 5d": {"electrons_per_atom": 8.0, "centre_eV": -3.4, "lower_mark_eV": -6.3, "upper_mark_eV": -1.2}, "Ge 4s": {"electrons_per_atom": 1.4, "centre_eV": -10.31, "lower_mark_eV": -12.3, "upper_mark_eV": -4.8}, "Ge 4p": {"electrons_per_atom": 2.8, "centre_eV": -5.13, "lower_mark_eV": -8.3, "upper_mark_eV": -1.9}}, "states_at_the_fermi_level_per_eV_per_atom": 0.3, "mean_states_per_eV_per_atom_in_ranges_from_the_fermi_level": {"−1.5 to 0 eV": 0.56, "−0.3 to 0 eV": 0.28, "0 to 0.3 eV": 0.41, "0 to 1.5 eV": 0.45}, "shares_at_the_fermi_level_percent": {"Ir 5d": 78, "Ge 4p": 14, "Ge 4s": 2, "the rest": 6}, "states_at_the_fermi_level_per_eV_per_atom_of_its_element": {"Ir 5d": 0.39, "Ge 4s": 0.016, "Ge 4p": 0.1}}, "structure": {"cell": {"a": 3.032, "b": 12.616, "c": 7.791}, "sites": [["Ir", "4c", 0, 0.4633, 0.25], ["Ir", "8f", 0, 0.3442, 0.5642], ["Ge", "4a", 0, 0, 0], ["Ge", "4c", 0, 0.2689, 0.25]], "relaxed_in": "r²SCAN", "starting_structure": "a calculated one from the Alexandria database"}, "ground_state": {"method": "r²SCAN", "program": "our DFT code", "energy_above_hull_meV_per_atom": 82, "magnetic_order": "none"}, "notes_on_the_results": {"notes": ["Within 1.5 eV of the Fermi level the density of states, per eV and atom and averaged over about 0.1 eV, is highest (1.26) at the lower end of that range. Within 1.5 eV of the Fermi level it is lowest (0.25) at −0.85 eV."]}, "run_times": {"this_property": ["Our DFT code, r²SCAN single point with density of states (10 atoms, 720 k-points, 4,356-point k-mesh for the density of states): 57 s on 16 vCPUs (AMD EPYC)."]}}